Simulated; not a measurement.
{"formula": "KH2PO2", "space_group": "C2/c", "property": "lattice thermal conductivity", "of": {"temperature_K": 300}, "method": {"name": "the phonons' Boltzmann equation with three-phonon, four-phonon and isotope scattering, and wave-like tunnelling between branches, on forces from r²SCAN", "program": "The DFT code, phono3py 4.13 and FourPhonon 1.3, with our own scripts for the force constants", "known_error": "In our tests near 300 K, some in PBEsol, crystals that were too anharmonic for this method or had imaginary modes came out at 0.3 to 4 times the measured value."}, "notes": ["Wavevectors q are in the reciprocal axes of the conventional cell.", "The remaining notes are on the crystal's structure and ground state.", "The gap in r²SCAN is typically 20 to 30% too narrow, by our tests."], "caution": "Some of these results are doubtful; see the notes after them.", "structure": {"cell": {"a": 7.325, "b": 7.235, "c": 7.164, "beta": 117.08}, "sites": [["K", "4e", 0, 0.1428, 0.25], ["H", "8f", 0.1331, 0.4457, 0.9064], ["P", "4e", 0, 0.6781, 0.25], ["O", "8f", 0.1216, 0.2143, 0.6643]], "relaxed_in": "r²SCAN", "starting_structure": "a measured one from the Crystallography Open Database"}, "values": {"conductivity_W_per_m_K": null}, "ground_state": {"method": "r²SCAN", "program": "dft", "energy_above_hull_meV_per_atom": 35, "magnetic_order": "none"}, "notes_on_the_results": {"notes": ["The conductivity isn't settled, since the calculation gives its phonons a mean width of 65.2% of their frequencies, counting none as over 100%, which is too wide for the method, whose limit is 8%. That width may be the method's error, since the crystal has stiff bonds, with phonons up to 2377 cm⁻¹, and where such bonds swing, as in a molecular ion, this method can overstate four-phonon scattering. Without four-phonon scattering, whose calculated rates are unsure once they are so high, the mean width would be 3.0%. The fitted force constants give no imaginary phonon.", "The solution itself came to 1.30 W/(m K), as a mean over directions. That and the figures below may be far off, and count as no values. In our tests, crystals that were too anharmonic mostly came out at 0.4 to 0.9 times their measured conductivities, but CuI at 4 times. The force constants were fitted to the forces in 118 randomly displaced supercells, with Born charges found by perturbation theory with r²SCAN.", "By direction, the solution came to 1.18 W/(m K) along a, 1.23 along b and 1.27 along c, and its principal values are 1.09, 1.23 and 1.58. The lowest lies 25° from a.", "The heat capacity is 1.72 MJ/(m³ K). In displacements as large as classical thermal motion's, the cubic forces are 17% of the harmonic ones. The strongest bonds set that figure, which says little of a loosely held atom. Over all the modes, most of which carry little heat, the phonons' widths are on average 65.2% of their frequencies, and would be 3.0% without four-phonon scattering. Four-phonon collisions make 67% of the scattering of those that carry the heat.", "Half of the heat is carried by phonons below 37 cm⁻¹, and nine tenths below 80, in a spectrum that reaches 2377 and whose widest gap runs from 1247 to 2340. Half is carried by free paths of over 5.0 nm, in modes that hold 0.54% of the heat capacity. Half is carried by phonons that are faster than 2.0 km/s, and half by those that live longer than 1.5 ps. These medians follow whichever modes still carry the heat, so more scattering can raise them.", "By frequency, in steps of 20 cm⁻¹ from zero, the shares of the heat are 19, 40, 22, 10, 4, 1 and 1%, with 5% above 140. By branch, counted from the lowest at each wavevector, the first 6 carry 24, 31, 32, 4, 3 and 1%, and the other 30 together 6%.", "These are the 8 modes with the largest shares of the heat on this mesh of 686 wavevectors, each with its number of equivalent wavevectors, its frequency, speed and lifetime, and their joint share: branch 3 at q = (0, 1/7, 0), ×2, 23 cm⁻¹, 3.4 km/s, 7.3 ps, 4.8%; branch 2 at q = (0, 0, 1/7), ×2, 16 cm⁻¹, 2.1 km/s, 16 ps, 4.4%; branch 3 at q = (1/7, 1/7, 0), ×4, 38 cm⁻¹, 4.0 km/s, 2.6 ps, 4.3%; branch 3 at q = (1/7, 0, 0), ×2, 32 cm⁻¹, 4.6 km/s, 3.1 ps, 3.8%; branch 3 at q = (1/7, 1/7, −1/7), ×4, 43 cm⁻¹, 4.5 km/s, 1.2 ps, 2.5%; branch 2 at q = (1/7, 1/7, 0), ×4, 20 cm⁻¹, 2.0 km/s, 5.5 ps, 2.3%; branch 3 at q = (1/7, 0, −1/7), ×2, 39 cm⁻¹, 4.9 km/s, 1.5 ps, 2.2%; branch 2 at q = (0, 1/7, 0), ×2, 13 cm⁻¹, 1.9 km/s, 10 ps, 2.1%. The modes nearest Γ also stand for the longer waves that the mesh misses, so their shares, and those of the lowest frequencies, depend on the mesh. The four-phonon rates are sampled at random, so the lifetime and share of a mode that is scattered mostly that way can be far off.", "It would be 101% higher without four-phonon scattering, the same with one isotope of each element, and the same by relaxation times, which treat every collision as resisting the flow. Tunnelling between modes gives 83% of it, or 1.1 W/(m K), which is left out of the shares of the heat above. Our own correction for the longest sound waves, which phono3py's mesh samples poorly, gives 3% of the conductivity. In grains of 100 nm, whose walls scatter every phonon, it is 1.28 W/(m K), or 98% as much. That includes 1.1 W/(m K) of tunnelling, which was calculated again with the walls' scattering added to the modes' widths. Of the heat in those grains, tunnelling aside, half is carried below 38 cm⁻¹ and nine tenths below 83, and the lowest three branches carry 85%. With tunnelling, the conductivity within such a grain is 1.16 W/(m K) along a, 1.21 along b and 1.25 along c. Tunnelling isn't calculated again for the mean values without four-phonon scattering and with one isotope of each element, but is held at 1.1 W/(m K).", "By the fitted force constants, the lowest optical mode at Γ is 66 cm⁻¹, moving the atoms mostly along b, with 35% of its kinetic energy on O, 33% on K and 30% on P; and the lowest mode of the waves that double the cell, at q = (0, 0, 1/2), is 41 cm⁻¹, moving the atoms mostly along b, with 38% of its kinetic energy on K, 31% on O and 29% on P. A mode can be low because its atoms are heavy, so these shares needn't show which atom is held most loosely.", "At 300 K its phonons are strongly damped. Heat then also shifts their frequencies, which is left out, and can change the value by a third or more. The widths and the four-phonon share may be too high, and the conductivity too low, since the crystal has stiff bonds, with phonons up to 2377 cm⁻¹, and where such bonds swing, as in a molecular ion, this method can overstate four-phonon scattering. Hydrogen's zero-point motion is large, and its effect on the force constants is left out. In our test, r²SCAN gave LiH 1.5 times its measured conductivity, and NaH 3 times a pressed pellet's.", "A separate calculation of its harmonic spectrum, by frozen waves, found no imaginary mode at its own wavevectors."]}, "run_times": {"this_property": ["Drawing of randomly displaced supercells: 1 s on 4 vCPUs (AMD EPYC).", "r²SCAN single point, 50 runs: from 6 s (36 atoms, 18 k-points) to 11 s (60 atoms, 12 k-points) on 16 vCPUs, summing to 6.7 min.", "r²SCAN single point, 72 runs: from 8 s (36 atoms, 2×2×2 k-mesh) to 19 s (48 atoms, 2×2×2 k-mesh) on 4 vCPUs (AMD EPYC), summing to 16 min.", "r²SCAN DFPT permittivity and Born charges with their ground state (12 atoms, 75 k-points, further k-points of its own for the field's response): 10 s on 16 vCPUs (AMD EPYC).", "phono3py and FourPhonon, phonon Boltzmann transport with three-phonon scattering and randomly sampled four-phonon processes, after a fit of force constants to given forces (12 atoms, 686 three-phonon q-points): 7.1 min on 16 vCPUs (AMD EPYC).", "Together these used 4.8 vCPU-hours."]}}